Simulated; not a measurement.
{"material": "AlN with Cr on 8.33% of the cation sites, stress-free", "series": ["AlN with 4 X on cation sites, in a cell of 48 formula units, stress-free: the element X changes", "AlN with n Cr on cation sites, in a cell of 48 formula units, stress-free: the number n changes"], "method": "Plane-wave PAW DFT in our DFT code, with static nuclei, in a neutral periodic cell of 48 formula units, Al44Cr4N48. Structures were searched with the learned potential PET-MAD, which also proposed the steps, and relaxed on r²SCAN+rVV10's forces at the k-point (¼, ¼, ¼). Values in r²SCAN, PBEsol and LDA are each relaxed again in that functional, on its own lattice, and HSE06's are single points on the r²SCAN+rVV10 structures. Energies, gaps and charges are taken on four k-points that include Γ, after a search for lower electronic states, which also tries spin in the main method, and in the others if the gap is narrow. A gap is between the last filled and the first empty level there, a defect's included. The smooth cutoff is centred at 570 eV, or 510 eV in HSE06. The cell's size and c/a are free, and it keeps its hexagonal or cubic shape. The cations are in one fixed quasi-random arrangement. The moments of Cr start high and parallel, and there is no Hubbard U. The search for lower states seldom changes that order, though opposed moments can lie lower, and by unlike amounts in different structures. Coordinations are Hoppe's effective ones, with their weighted bond lengths. The layered structure is the wurtzite's own cell, relaxed with each column's mean buckling held at zero, so it needn't be a minimum. Rock salt and zinc blende have a quasi-random arrangement of their own. Two cells' levels are lined up by the mean electrostatic potential at their N atoms. There is no vibrational, surface or interface energy.", "known_errors": ["The checks against measurements give mean differences, for r²SCAN+rVV10 unless another method is named. Our marks were set beforehand. A value's is in brackets, and changes between compositions or stresses have to be within 50% of their size, with 80% going the right way.", "The lattice constant a, against AlScN and GaScN films: 0.8% off on 13 values (mark 1%); the changes are 31% off; 9 of 9 go the right way. This met our marks.", "The ratio c/a, against AlScN, AlBN, GaScN and ZnMgO films: 0.9% off on 20 values (mark 1.5%); the changes are 33% off; 12 of 12 go the right way. This met our marks.", "The HSE06 gap, against AlScN, AlBN, AlYN and ZnMgO films: 12% off on 13 values (mark 10%); the changes are 39% off; 7 of 8 go the right way. This missed our marks.", "The dopant's share past which rock salt is lower than wurtzite, against where it first appears in films: 33% off on 4 values (mark 25%). This missed our marks. It's 49% against 35 to 40% in AlScN, 37% against 58% in ZnMgO, and 19% against 30% in AlCrN.", "Other dopants weren't checked, nor the effects of vacancies or strain.", "VASP's r²SCAN+rVV10 differs by 1% on 7 energies (of 339 meV per formula unit on average).", "In undoped crystals, on 33 energies (of 350 meV per formula unit on average), the differences from the RPA are 3% for r²SCAN+rVV10, 5% for r²SCAN, 9% for PBEsol, 6% for LDA and 4% for HSE06.", "A doped cell's stress-free phases are searched twice, the second time harder. So a lower form may remain.", "Another quasi-random arrangement of the dopants changed 36 energies between phases by 5% on average, and 27 meV per formula unit at most."], "doubts": ["Some of these results are doubtful; see the notes after them."], "energy_over_the_wurtzite_phase_meV_per_formula_unit": {"layered hexagonal (held flat)": {"r²SCAN+rVV10": 146.9, "r²SCAN": 157.6, "HSE06": 144.7, "methods_agree_on_the_sign": "yes"}, "rock salt": {"r²SCAN+rVV10": 144.6, "r²SCAN": 188.1, "HSE06": 136.4, "methods_agree_on_the_sign": "yes"}, "zinc blende": {"r²SCAN+rVV10": 34.1, "r²SCAN": 34.9, "HSE06": 51.2, "methods_agree_on_the_sign": "yes"}}, "lowest_of_these": {"r²SCAN+rVV10": "wurtzite", "r²SCAN": "wurtzite", "HSE06": "wurtzite"}, "changes": {"from": "AlN, stress-free", "the layered hexagonal (held flat) phase's energy over the wurtzite phase's, in meV per formula unit": {"r²SCAN+rVV10": -70.5, "r²SCAN": -69.8, "HSE06": -71.2, "methods_agree_on_the_sign": "yes"}, "the zinc blende phase's energy over the wurtzite phase's, in meV per formula unit": {"r²SCAN+rVV10": -13.8, "r²SCAN": -13.4, "HSE06": -1.1, "methods_agree_on_the_sign": "too close to tell"}, "the wurtzite phase's gap, in eV": {"r²SCAN+rVV10": -4.07, "r²SCAN": -4.07, "HSE06": -3.39, "methods_agree_on_the_sign": "yes"}, "the wurtzite phase's last filled and first empty levels, in eV": {"HSE06": [1.89, -1.5]}}, "phases": {"wurtzite": {"search": "PET-MAD relaxed 51 starts, of which 51 kept this phase, and r²SCAN+rVV10 refined 2.", "r²SCAN+rVV10": {"a_A": 3.126, "c_A": 4.953, "c_over_a": 1.585, "mean_u": 0.3844, "least_and_most_buckling_of_a_column_A": [0.52, 0.58], "volume_per_cation_site_A3": 20.95, "by_element": {"Al": {"coordination": 4.0, "bond_A": 1.89, "bader_charge_e": 2.5}, "Cr": {"coordination": 4.0, "bond_A": 1.967, "bader_charge_e": 1.58}, "N": {"coordination": 4.0, "bond_A": 1.895, "bader_charge_e": -2.42}}, "moment_muB": 12.0}, "r²SCAN": {"a_A": 3.129, "c_A": 4.96}, "gap_eV": {"r²SCAN+rVV10": 0.82, "r²SCAN": 0.83, "HSE06": 2.24}}, "layered hexagonal (held flat)": {"r²SCAN+rVV10": {"a_A": 3.309, "c_A": 4.124, "c_over_a": 1.246, "mean_u": 0.5, "least_and_most_buckling_of_a_column_A": [0.0, 0.0], "volume_per_cation_site_A3": 19.56, "by_element": {"Al": {"coordination": 4.7, "bond_A": 1.948, "bader_charge_e": 2.53}, "Cr": {"coordination": 4.9, "bond_A": 2.013, "bader_charge_e": 1.6}, "N": {"coordination": 4.8, "bond_A": 1.953, "bader_charge_e": -2.45}}, "moment_muB": 12.0}, "r²SCAN": {"a_A": 3.313, "c_A": 4.13}, "gap_eV": {"r²SCAN+rVV10": 0.9, "r²SCAN": 0.92, "HSE06": 2.43}, "last_filled_and_first_empty_levels'_shifts_from_the_wurtzite_phase_eV": {"HSE06": [-0.36, -0.18]}}, "rock salt": {"search": "PET-MAD relaxed 51 starts, of which 51 kept this phase, and r²SCAN+rVV10 refined 2.", "r²SCAN+rVV10": {"a_A": 4.046, "volume_per_cation_site_A3": 16.56, "by_element": {"Al": {"coordination": 6.0, "bond_A": 2.02, "bader_charge_e": 2.54}, "Cr": {"coordination": 6.0, "bond_A": 2.055, "bader_charge_e": 1.62}, "N": {"coordination": 6.0, "bond_A": 2.023, "bader_charge_e": -2.47}}, "moment_muB": 12.0}, "r²SCAN": {"a_A": 4.051}, "gap_eV": {"r²SCAN+rVV10": 2.33, "r²SCAN": 2.36, "HSE06": 3.91}, "last_filled_and_first_empty_levels'_shifts_from_the_wurtzite_phase_eV": {"HSE06": [-0.89, 0.77]}}, "zinc blende": {"search": "PET-MAD relaxed 51 starts, of which 51 kept this phase, and r²SCAN+rVV10 refined 2.", "r²SCAN+rVV10": {"a_A": 4.378, "volume_per_cation_site_A3": 20.98, "by_element": {"Al": {"coordination": 4.0, "bond_A": 1.891, "bader_charge_e": 2.49}, "Cr": {"coordination": 3.9, "bond_A": 1.944, "bader_charge_e": 1.54}, "N": {"coordination": 4.0, "bond_A": 1.895, "bader_charge_e": -2.41}}, "moment_muB": 12.0}, "r²SCAN": {"a_A": 4.383}, "gap_eV": {"r²SCAN+rVV10": 0.27, "r²SCAN": 0.29, "HSE06": 1.42}, "last_filled_and_first_empty_levels'_shifts_from_the_wurtzite_phase_eV": {"HSE06": [0.39, -0.44]}}}, "r²SCAN+rVV10_structure_of_the_wurtzite_phase": {"cell_A": [[9.377, 0.0, 0.0], [0.0, 10.827, 0.0], [0.0, 0.0, 9.905]], "fractional_positions": {"Al": "0.0002 0.0012 0.0005; 0.1653 0.2504 0.9997; 0.9997 0.1676 0.2509; 0.1634 0.4171 0.2495; 0.9998 0.0020 0.5017; 0.1627 0.2520 0.5018; 0.9981 0.1675 0.7508; 0.1643 0.4164 0.7508; 0.9992 0.5008 0.0002; 0.1667 0.7498 0.9999; 0.0020 0.6677 0.2516; 0.1649 0.9160 0.2496; 0.9978 0.5020 0.5019; 0.1654 0.7505 0.5021; 0.9998 0.6671 0.7505; 0.1655 0.9168 0.7504; 0.3332 0.9996 0.0026; 0.4987 0.2490 0.9991; 0.3303 0.1684 0.2493; 0.4997 0.4128 0.2524; 0.5006 0.2454 0.5017; 0.3296 0.1638 0.7508; 0.3339 0.4994 0.0004; 0.4987 0.7504 0.9989; 0.3328 0.6669 0.2503; 0.5030 0.9156 0.2507; 0.5032 0.7474 0.5010; 0.3332 0.6689 0.7497; 0.5001 0.9167 0.7494; 0.6668 0.9998 0.0004; 0.8325 0.2499 0.0010; 0.6657 0.1661 0.2500; 0.8333 0.4149 0.2509; 0.6698 0.9985 0.5017; 0.8316 0.2501 0.5005; 0.6661 0.1644 0.7518; 0.8343 0.4172 0.7515; 0.6657 0.4977 0.9985; 0.8364 0.7526 0.0008; 0.8356 0.9203 0.2517; 0.6722 0.5008 0.5007; 0.8341 0.7517 0.4999; 0.6693 0.6696 0.7534; 0.8345 0.9176 0.7507", "Cr": "0.3355 0.0003 0.4924; 0.5005 0.4156 0.7390; 0.3343 0.4983 0.4955; 0.6699 0.6656 0.2414", "N": "0.0014 0.0028 0.1915; 0.1645 0.2513 0.1908; 0.9982 0.1677 0.4425; 0.1575 0.4175 0.4405; 0.0001 0.0015 0.6930; 0.1647 0.2504 0.6931; 0.9989 0.1674 0.9418; 0.1665 0.4174 0.9425; 0.9978 0.5014 0.1914; 0.1674 0.7497 0.1911; 0.9996 0.6674 0.4428; 0.1598 0.9152 0.4406; 0.9995 0.5005 0.6932; 0.1658 0.7509 0.6931; 0.0002 0.6670 0.9417; 0.1668 0.9168 0.9431; 0.3337 0.9999 0.1970; 0.4979 0.2478 0.1917; 0.3282 0.1760 0.4400; 0.5112 0.4110 0.4463; 0.3320 0.9976 0.6922; 0.4965 0.2376 0.6913; 0.3313 0.1653 0.9431; 0.4993 0.4155 0.9410; 0.3332 0.4987 0.1956; 0.4945 0.7517 0.1892; 0.3319 0.6719 0.4414; 0.5101 0.9098 0.4413; 0.3261 0.5038 0.6886; 0.5016 0.7496 0.6933; 0.3331 0.6658 0.9413; 0.4995 0.9171 0.9419; 0.6675 0.0001 0.1916; 0.8328 0.2491 0.1924; 0.6666 0.1640 0.4418; 0.8348 0.4160 0.4420; 0.6678 0.9987 0.6929; 0.8310 0.2505 0.6924; 0.6662 0.1663 0.9429; 0.8336 0.4162 0.9425; 0.6633 0.4900 0.1901; 0.8430 0.7579 0.1914; 0.6696 0.6653 0.4410; 0.8355 0.9179 0.4427; 0.6757 0.5081 0.6919; 0.8347 0.7523 0.6926; 0.6682 0.6673 0.9476; 0.8339 0.9180 0.9417"}}, "notes_on_the_results": {"doubts": ["In the rock salt phase our DFT code warned of lower_energy_magnetic_state."]}, "run_times": ["one phase's search with PET-MAD, and its r²SCAN+rVV10 relaxations in our DFT code, 3 runs (96 atoms): 196 to 1,674 s each on 4 vCPUs (AMD EPYC).", "one phase's search with PET-MAD, and its r²SCAN+rVV10 relaxations in our DFT code, 3 runs (96 atoms): 138 to 1,227 s each on 8 vCPUs (AMD EPYC).", "one route's r²SCAN+rVV10 relaxations and elastic bands in our DFT code, with starts and steps from PET-MAD (96 atoms): 8,476 s on 4 vCPUs (AMD EPYC).", "r²SCAN+rVV10 single points in our DFT code, with a search for lower electronic states and Bader charges (96 atoms): 1,014 s on 8 vCPUs (AMD EPYC).", "the phases, bands and saddle relaxed again in r²SCAN, in our DFT code, with steps from PET-MAD (96 atoms): 1,916 s on 4 vCPUs (AMD EPYC).", "r²SCAN single points in our DFT code, with a search for lower electronic states (96 atoms): 795 s on 8 vCPUs (AMD EPYC).", "the phases, bands and saddle relaxed again in PBEsol, in our DFT code, with steps from PET-MAD (96 atoms): 4,686 s on 4 vCPUs (AMD EPYC).", "PBEsol single points in our DFT code, with a search for lower electronic states (96 atoms): 248 s on 8 vCPUs (AMD EPYC).", "the phases, bands and saddle relaxed again in LDA, in our DFT code, with steps from PET-MAD (96 atoms): 2,973 s on 4 vCPUs (AMD EPYC).", "LDA single points in our DFT code, with a search for lower electronic states (96 atoms): 285 s on 8 vCPUs (AMD EPYC).", "HSE06 single points in our DFT code, with a search for lower electronic states (96 atoms): 117 s on one H100."]}